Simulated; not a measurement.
{"formula": "NaCHN4·H2O", "space_group": "Pmma", "property": "dielectric response", "method": {"name": "r²SCAN perturbation theory for the field, and r²SCAN+rVV10 finite displacements for the vibrations, at 0 K", "program": "dft"}, "notes": ["Harmonic stretches of bonds to H lie several per cent above the real ones.", "Any group that turns in the real crystal, and would add to the static permittivity, is held here in one orientation.", "The indices and the reflectance, at normal incidence, hold well below the gap and above the vibrations, and the polarisability is by Clausius and Mossotti's relation. A single permittivity is a mean over directions, and the single index and the reflectance follow from the mean electronic permittivity. The principal indices are listed lowest first, and the birefringence is their spread.", "Tensors have x along a and y in the plane of a and b, and a Born tensor is that of the atom at its site's listed position, with a row for each direction of the field. An element's sites are numbered in the structure's order.", "The listed frequencies are harmonic, at Γ and transverse, with each degenerate set given once. Stability away from Γ wasn't calculated.", "The remaining notes are on the crystal's structure and ground state.", "The gap in r²SCAN+rVV10 is typically 20 to 30% too narrow, by our tests."], "values": {"static_permittivity": 3.85, "electronic_permittivity": 2.37, "ionic_permittivity": 1.48, "refractive_index": 1.54, "principal_refractive_indices": [1.406, 1.588, 1.617], "birefringence": 0.212, "reflectance_below_the_gap": 0.045, "electronic_polarisability_Å3_per_formula_unit": 7.51, "static_permittivity_tensor": [[3.69, 0, 0], [0, 4.18, 0], [0, 0, 3.69]], "electronic_permittivity_tensor": [[1.98, 0, 0], [0, 2.52, 0], [0, 0, 2.62]], "born_charges_e": [{"site": "Na", "mean": 1.11, "tensor": [[1.05, 0, 0.01], [0, 1.31, 0], [0.02, 0, 0.99]]}, {"site": "C", "mean": 0.21, "tensor": [[0.1, 0, 0], [0, 0.32, 0], [0, 0, 0.21]]}, {"site": "O", "mean": -1.2, "tensor": [[-0.87, 0, 0], [0, -1.65, 0], [0, 0, -1.08]]}, {"site": "N1", "mean": -0.56, "tensor": [[-0.41, 0, 0], [0, -0.74, -0.32], [0, -0.13, -0.54]]}, {"site": "N2", "mean": -0.23, "tensor": [[-0.18, 0, 0], [0, -0.32, 0.4], [0, 0.57, -0.2]]}, {"site": "H1", "mean": 0.18, "tensor": [[0.21, 0, 0], [0, 0.11, 0], [0, 0, 0.22]]}, {"site": "H2", "mean": 0.65, "tensor": [[0.35, 0, 0], [0, 1.02, -0.42], [0, -0.46, 0.57]]}], "infrared_active_frequencies_cm-1": [57, 95, 116, 166, 167, 202, 226, 240, 242, 328, 672, 723, 730, 910, 1040, 1043, 1096, 1165, 1172, 1240, 1314, 1463, 1693, 3225, 3375, 3382], "permittivity_that_each_adds": [0.22, 0.0, 0.06, 0.1, 0.31, 0.03, 0.35, 0.13, 0.01, 0.01, 0.11, 0.0, 0.06, 0.01, 0.0, 0.0, 0.0, 0.0, 0.0, 0.0, 0.0, 0.0, 0.0, 0.0, 0.02, 0.03], "other_optical_frequencies_cm-1": [83, 91, 124, 125, 129, 132, 156, 197, 204, 204, 290, 704, 728, 732, 741, 763, 780, 788, 910, 1033, 1043, 1101, 1159, 1172, 1242, 1318, 1462, 1697, 3224, 3380, 3384], "highest_polar_longitudinal_frequency_cm-1": 3451}, "structure": {"cell": {"a": 6.236, "b": 5.798, "c": 5.548}, "sites": [["Na", "2a", 0, 0, 0], ["C", "2f", 0.25, 0.5, 0.006], ["O", "2e", 0.25, 0, 0.6819], ["N", "4k", 0.25, 0.31, 0.1411], ["N", "4k", 0.25, 0.3877, 0.3692], ["H", "2f", 0.25, 0.5, 0.8111], ["H", "4k", 0.25, 0.1356, 0.5757]], "relaxed_in": "r²SCAN+rVV10", "starting_structure": "a measured one from the Crystallography Open Database"}, "ground_state": {"method": "r²SCAN+rVV10", "program": "dft", "energy_above_hull_meV_per_atom": 197, "magnetic_order": "none"}, "notes_on_the_results": {"notes": ["Light that passes straight through the layers has indices of 1.406 and 1.588, which differ by 0.182.", "For a field straight across the layers the static permittivity is 3.69. Of the 1.48 that the ions add to the mean permittivity, 0.35 comes from the vibration at 226 cm⁻¹ (kinetic energy 67% Na and 23% N), 0.31 from that at 167 cm⁻¹ (57% Na and 27% N) and 0.22 from that at 57 cm⁻¹ (59% N, 28% C and 10% H). The polar vibrations' mean frequency, weighted by what each adds and taken over inverse squares, is 123 cm⁻¹.", "The lowest optical vibration's kinetic energy is 59% N, 28% C and 10% H, and the highest one's 96% H.", "The structure's symmetry forbids piezoelectricity.", "The remaining notes are on the crystal's structure and ground state.", "Its volume ends 6% smaller than in the measured structure from which it began. The calculation leaves out thermal and zero-point expansion."], "on_the_method": {"known_error": "In our tests against measurements, in r²SCAN, electronic permittivities of main-group and closed-shell compounds were typically 4% too high (65 crystals), and static ones under 20 were 4% off (85, mostly measured at room temperature), but no tested crystal was molecular or hydrogen-bonded."}}, "run_times": {"this_property": ["r²SCAN+rVV10 finite-difference Γ-point phonons with their ground state (20 atoms, 48 k-points): 34 s on 16 vCPUs (AMD EPYC).", "r²SCAN DFPT permittivity and Born charges with their ground state (20 atoms, 48 k-points, further k-points of its own for the field's response): 10 s on 16 vCPUs (AMD EPYC).", "Together these used 12 vCPU-minutes."]}}